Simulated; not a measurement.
{"formula": "TmAgPb", "space_group": "P-62m", "property": "optical response and colour of a metal", "method": {"name": "r²SCAN", "program": "our DFT code", "known_error": "In our tests on 21 metals, its reflectance near 633 nm missed the measured one by 4 percentage points in the median, but by 19 to 28 in copper, TiN and AuAl₂, and in an earlier test by 38 in VN."}, "notes": ["The spectrum is that of independent particles, without local fields or spin–orbit coupling. The free electrons' damping isn't calculated, but taken as 0.1 eV. The transitions between bands are smeared by 0.1 eV, and their lifetimes, which would smooth peaks and dips, are left out.", "A reflectance is a flat surface's at normal incidence, and the colour is that of its mirror reflection in daylight. They and ε are means over polarisations. The film is free-standing and has that mean ε, and the sunlight is AM1.5G. The sphere is far smaller than the wavelength, and a value for a range is a mean over photon energy. The dip is the lowest clear local minimum from 390 to 750 nm, and its place is only rough.", "r²SCAN puts the filled d bands of Ag too high, so any transitions from them begin too low, in a true metal by some tenths of an eV. The 4f electrons of Tm are held in the core, so every transition from or to them is missing.", "The lowest plasmon is taken as the first energy at which ε₁ rises through zero with an ε₂ under 2, or under 5 if that zero is sharp. The strongest peak of energy loss can lie far higher. Over 8 eV ε₁ often grazes zero, so the plasmon can be many eV wide, and another zero could have counted. Its energy hasn't been tested against measurement.", "The remaining notes are on the crystal's structure and ground state.", "A real form can lie above another if it is made at high pressure or temperature. DFT can also misrank two forms, as r²SCAN puts rutile above anatase, and hcp Co above bcc.", "Tm is calculated as trivalent, with its 4f electrons held in the core, so their moment and levels are left out. Its PAW file is pslibrary's, regenerated with an added f projector that was set by agreement with VASP.", "The ground state's values with spin–orbit coupling are our DFT code's without it, plus the changes that VASP finds in r²SCAN, since our DFT code can't add it with our PAW files that hold 4f electrons in the core."], "caution": "The crystal's structure or ground state is in some doubt; see the notes after the results.", "structure": {"cell": {"a": 7.436, "c": 4.475}, "sites": [["Tm", "3f", 0.4275, 0, 0], ["Ag", "3g", 0.7527, 0, 0.5], ["Pb", "1a", 0, 0, 0], ["Pb", "2d", "1/3", "2/3", 0.5]], "relaxed_in": "r²SCAN", "starting_structure": "a calculated one from the Materials Project"}, "values": {"unscreened_plasma_energy_of_free_electrons_eV": 1.52, "least_unscreened_plasma_energy_over_polarisations_eV": 1.23, "polarisation_of_plasmon_and_onset": "along c", "lowest_plasmon_eV": 13.08, "interband_onset_eV": null, "reflectance_percent": {"450 nm": 55, "550 nm": 53, "633 nm": 50, "650 nm": 49}, "permittivity_at_633_nm": {"ε1": 11, "ε2": 21}, "dip_in_reflectance": {"wavelength_nm": 660, "reflectance_percent": 49}, "interband_ε2": {"0.5 eV": 22, "0.75 eV": 18, "1 eV": 21, "1.25 eV": 27, "1.5 eV": 27, "2 eV": 21, "3 eV": 19, "5 eV": 7.1}, "colour_CIELAB": {"L*": 77, "a*": -1, "b*": -2, "C*": 3}, "sunlight_absorbed_by_an_opaque_piece_percent": 48, "daylight_through_a_10_nm_film_percent": 19, "width_of_hyperbolic_range_eV": 0.0, "absorption_of_a_small_sphere_in_water_um2_per_um3": {"400 to 700 nm": 11, "700 to 1350 nm": 3.6}, "mean_interband_ε2_from_800_to_2500_nm": 23}, "ground_state": {"method": "r²SCAN", "program": "our DFT code", "energy_above_hull_meV_per_atom": 22, "magnetic_order_without_4f_moments": "none"}, "notes_on_the_results": {"notes": ["The free electrons' plasma energy is 1.52 eV (1.2 across c and 2.0 along c). The plasmon is given for light polarised along c, where the crystal conducts best. That polarisation's ε₁ first rises through zero at 0.27 eV, but with an ε₂ of 51 that is too damped to count as a plasmon. The lowest zero that is sharp, or has little loss, is the plasmon at 13.08 eV.", "Up to 8 eV, the mean ε₂ of the transitions between bands has local peaks of 27 at 1.4 eV and 24 at 2.3 eV. For light polarised along c, the ε₂ of the transitions between bands is already over 1 at 0.3 eV, the lowest energy that is looked at, so no onset is given. A clear window, in which it stays under 1 just above the plasmon, is looked for only where the plasmon lies under 5 eV.", "At 633 nm, depending on the polarisation, it reflects 51% across c and 47% along c, a contrast of 4 points.", "The absorption of a small sphere of it in water has no strong, clear peak between 0.5 and 5 eV, but rises to 75 μm² per μm³ by 5 eV. The sphere's plasmon needs ε₁ near −3.5 and a small ε₂.", "From 2.74 eV to 3.27 eV, ε₁ is negative for one polarisation and positive for another. But to count as hyperbolic it has to be larger in size than ε₂ in both, and no such range is 0.05 eV wide. Within that stretch it comes nearest at 3.00 eV, where ε is −5.4 + 20i across c and 4.9 + 18i along c.", "The remaining notes are on the crystal's structure and ground state.", "The crystal lies 22 meV per atom above another structure of this formula, one built by analogy with a form of HoAgPb, in space group P6_3mc."]}, "run_times": {"this_property": ["Our DFT code, r²SCAN single point with independent-particle optics (9 atoms, 360 k-points, 75 empty bands): 51 min on 4 vCPUs (AMD EPYC)."]}}